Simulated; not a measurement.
{"property": "binding of a point defect to a dislocation", "host": "InP", "host_structure": "zinc-blende", "dislocation": "perfect 60° dislocation", "burgers_vector": "1/2⟨110⟩, 4.18 Å long", "line": "⟨110⟩", "glide_plane": "{111}", "core": "P core", "form": "glide set, with a 5/7 ring and a single period (rings as seen along the line)", "defect": "interstitial F", "series": ["Interstitials at the perfect 60° dislocation (P core) in InP, by defect", "Interstitial F at the dislocations of InP, by dislocation"], "definition": "The defect's energy in the perfect crystal less that at its best place found at the core, each over the same cell without it, so that a positive value means attraction. The defect is defined by the atoms added and removed, and may take any shape. The main value has the Fermi level 63% of the way up each method's own gap, which is about as near to the middle as the clean cores stay neutral in HSE06, and on each side the charge that HSE06 makes stable there, among those found. The cores' own bands keep their filling.", "cell": "A periodic cell of 576 atoms, 16.7 Å long along the line, has two straight dislocations of opposite sign. Each lies 20 Å from the nearest other, and the cell was strained to cancel its mean stress, except along the line. They were begun undissociated, and the cell is too small for widely split partials. The two cores are chemically unlike, and can carry opposite charges, which shifts each one's electrostatic potential. One dislocation takes the defect.", "method": "Plane-wave PAW DFT in our DFT code, at 0 K, with no vibrations or spin–orbit coupling. Every run has a cutoff of 330 eV (the middle of its fade, and below the program's default for many elements) and Gaussian smearing of 0.01 eV. r²SCAN relaxed the structures, at its own lattice. The values in HSE06 and a dielectric-dependent r²SCAN hybrid (10.3% exact exchange, which is 1/ε∞ in r²SCAN) are single points on those. Each supercell's energy follows our DFT code's search for lower electronic states, magnetic ones included. The reference is a perfect supercell of 576 atoms with the same length along the line. Forces are under 0.02 eV/Å, at the k-point (¼, ¼, ¼). Charged cells have Kumagai and Oba's correction, with r²SCAN's static permittivity (a mean of 12.7), and the two cells are aligned by the potential at the atoms farthest from the cores. A charge counts only where our own test finds its carriers bound to the defect, and not spread through the cell or along a core. A carrier that only a hybrid's own relaxation would trap is missed.", "search": "At the core the learned potential PET-MAD made 96 relaxations, from unlike hollows and other places and from random leaps. At each charge of the main search another learned potential relaxed 76 starts. DFT relaxed 28 structures: the lowest of those, and at other charges its own lowest and some with a bond opened, and some for their likeness to the crystal's best. The perfect crystal was searched likewise, with 6 in DFT.", "known_errors": "This kind of calculation missed its small check against measurements. In Si, r²SCAN binds neutral O 44% and neutral B 90% more strongly than measured, and neutral Au 53% more weakly, though measurements average over sites. A weaker check of sites, mostly against images of nitride alloys, passed with 9 of 10: in eight cases in GaN, AlN and diamond (four from one experiment) r²SCAN puts the solute on the observed side of the core, as its size alone would, and in GaN it picks the dislocation that gathers more Al, but not the one that gathers more Mg. Binding energies in other hosts, and the charge levels, are unchecked. In 15 repeats, a cell with 1.8 times the atoms changed r²SCAN's binding by 0.025 eV (3%) on average, and by up to 0.08 eV (20%) for a charged dopant in GaAs. In 5, a longer line changed it by 0.016 eV (1%) on average. In 29 random cases, two searches from different seeds, one twice as wide and neither with exchanges of atoms, gave main values within 0.05 eV in 25. For a vacancy and an interstitial in SiC they differed by 0.6 and 0.7 eV (19 and 66%). In 6 cases the energy at some charge differed by over 0.1 eV, so the other charges and the levels are less sure. On 67 bindings in 14 semiconductors, r²SCAN in VASP differed by 0.024 eV (2%) on average, and at most by 0.18 eV (43%), for Cu in InP. That leaves out five in which VASP ended in another spin state, and those in which it gave no value. In 58 tests of r²SCAN, PBEsol and RPBE on small cells, these settings gave forces within 0.5% of those at 600 eV with the default cores.", "doubts": ["A charged defect's binding here includes the electrostatic potential of a charged line, which depends on the distance to the other core, and in a real crystal on its screening."], "charge": {"at_the_core": 1, "in_the_perfect_crystal": -1}, "binding_energy_eV": {"r²SCAN": 1.09, "HSE06": 1.34, "dielectric-dependent r²SCAN hybrid": 1.06}, "agreement": "All find attraction. They span 0.28 eV, or 24% of their mean size.", "by_charge": {"+3": {"r²SCAN at the core": "2 In at 2.15–2.32 Å, 0.0 μB, but not stable while the clean core is neutral, so the core itself may hold these carriers", "r²SCAN in the perfect crystal": "not calculated"}, "+2": {"r²SCAN at the core": "2 In at 2.14–2.22 Å, 1.0 μB, but not stable while the clean core is neutral, so the core itself may hold these carriers", "r²SCAN in the perfect crystal": "not calculated"}, "+1": {"r²SCAN at the core": "2 In at 2.11–2.24 Å, 0.0 μB", "r²SCAN in the perfect crystal": "1 P at 1.68 Å, 0.0 μB", "binding_eV": {"r²SCAN": 2.39, "HSE06": 2.28}}, "0": {"r²SCAN at the core": "2 In at 2.17–2.37 Å, 1.0 μB, and metastable, as freeing carriers to a band gains 0.29 eV", "r²SCAN in the perfect crystal": "leaves holes in a band"}, "−1": {"r²SCAN at the core": "4 In at 2.33–2.57 Å, 0.0 μB, and metastable, as freeing carriers to a band gains 0.07 eV", "r²SCAN in the perfect crystal": "4 In at 2.41 Å, 0.0 μB"}, "−3": {"r²SCAN at the core": "changes the other dislocation's bonds, probably by passing carriers to it", "r²SCAN in the perfect crystal": "not calculated"}}, "charge_levels": {"about": "Transitions between the charges that count, in eV above the perfect crystal's valence edge, so with no shallow, hydrogen-like ones. HSE06 has only the charges that r²SCAN makes stable, or nearly so, in or near its gap, at the core or in the crystal. The core's are given only within the window in which the clean core stays neutral, as judged by the clean array's bands and by opening or forming a bond to trap two carriers, with like trials of one.", "r²SCAN": {"crystal's_gap": 1.03, "in_the_perfect_crystal": "none found", "window": [0.53, 0.89], "at_the_core": "none found", "binding_eV_with_the_Fermi_level_at_the_window's_ends": [1.33, 0.61]}, "HSE06": {"crystal's_gap": 1.36, "in_the_perfect_crystal": {"+1/−1": 0.38}, "window": [0.81, 1.2], "at_the_core": "none found", "binding_eV_with_the_Fermi_level_at_the_window's_ends": [1.43, 0.65]}}, "by_place": {"about": "r²SCAN's binding at each unlike place that it relaxed, with the charge −1 there and in the perfect crystal. It leaves out 5 where the defect didn't hold that charge or the other dislocation changed, which may be lower.", "columns": ["x from the core's middle (Å)", "y", "the clean site's volume (% over the crystal's)", "nearest atoms", "binding (eV)"], "rows": [[0.1, 5.1, 6.0, "4 In at 2.33–2.57 Å", 0.26], [-3.6, 5.3, 3.0, "4 In at 2.37–2.48 Å", 0.13], [1.3, 1.5, 2.3, "3 In at 2.19–2.64 Å", 0.01], [-1.8, -5.1, -4.5, "4 In at 2.32–2.50 Å", -0.38]]}, "structures_in_r²SCAN": {"about": "Of the main states. Atoms are given in Å from the guest, with z along the line, and at the core y normal to {111}. The crystal's nearest neighbours are 2.56 Å apart. An interstitial's clean site is the six nearest atoms of the clean cell. A Löwdin charge depends on its basis, and suits only a comparison of the two places.", "clean_core": {"period_ang": 4.18, "in_8.35_ang_of_line": {"rings_of_3_4_5_or_7_atoms": {"5": 2, "7": 6}, "atoms_without_their_four_usual_neighbours": {"P bonded to 2 In and 1 P": 2, "P bonded to 3 In and 1 P": 2}}, "shortest_and_longest_bonds_ang": {"In–P": [2.49, 2.72], "P–P": [2.21, 2.21]}, "least_and_greatest_bond_angle_deg": [83, 136]}, "at_the_core": {"ang_from_the_core's_middle": 1.7, "side": "level with its middle", "clean_site's_Voronoi_volume_percent_over_the_crystal's": -2.4, "electron's_potential_energy_at_the_clean_site_over_the_far_atoms'_eV": 0.17, "nearest_atoms": "2 In at 2.11–2.24 Å", "host_atoms_that_moved_over_0.3_bonds": 1, "Lowdin_charge_e": -0.52, "moment_added_to_the_cell_muB": 0.0, "charge_correction_eV": 0.06, "atoms": ["F 0.00 0.00 0.00", "In 0.01 -2.11 -0.06", "In 1.37 1.33 -1.17", "P 2.84 0.63 0.98", "P -0.89 1.35 -2.68", "P -2.73 0.55 -1.82", "In 1.49 1.45 2.95", "P 1.16 -2.84 2.01", "P -2.35 -2.83 0.18", "P -2.55 0.49 2.63", "P 1.12 -2.77 -2.24", "In -3.38 1.59 0.44", "P -0.68 0.54 3.82", "In 3.41 -1.82 1.57", "P 1.00 3.95 -1.23", "P 2.81 0.62 -3.16", "In -3.33 -1.95 -1.95", "In -0.07 -1.91 4.06", "In -3.37 -1.94 2.34"]}, "in_the_perfect_crystal": {"nearest_atoms": "4 In at 2.41 Å", "host_atoms_that_moved_over_0.3_bonds": 0, "Lowdin_charge_e": -0.54, "moment_added_to_the_cell_muB": 0.0, "charge_correction_eV": 0.06, "atoms": ["F 0.00 0.00 0.00", "In 0.00 2.41 0.00", "In -2.27 -0.80 0.00", "In 1.14 -0.80 -1.97", "In 1.14 -0.81 1.97", "P 1.24 1.75 2.15", "P -1.24 -1.75 -2.15", "P 1.24 1.75 -2.15", "P -1.24 -1.75 2.15", "P 2.48 -1.75 0.00", "P -2.48 1.75 0.00"]}}, "run_times": ["r²SCAN relaxation of the host alone in the dipole's cell, with a search for lower electronic states, in our DFT code (576 atoms): 53 s on one H200.", "a search of a defect's sites and shapes, with the learned potential PET-MAD, 2 runs (576 atoms): 221 to 333 s each on 16 vCPUs (Intel Xeon).", "r²SCAN relaxation of the defect in the dipole's cell, with a search for lower electronic states, in our DFT code, 28 runs (577 atoms): 54 to 317 s each on one H100.", "relaxations with a learned potential, and not DFT, 11 runs (577 atoms): 7 to 31 s each on one shared H100.", "r²SCAN relaxation of the host after the guest has left, in the dipole's cell, with a search for lower electronic states, in our DFT code, 11 runs (576 atoms): 52 to 75 s each on one H100.", "HSE06 single point of the defect in the dipole's cell, with a search for lower electronic states, in our DFT code, 5 runs (577 atoms): 119 to 136 s each on one H100.", "HSE06 single point of the host alone in the dipole's cell, with a search for lower electronic states, in our DFT code (576 atoms): 116 s on one H100.", "r²SCAN relaxation of carriers that the clean core traps, in the dipole's cell, with a search for lower electronic states, in our DFT code (576 atoms): 379 s on one H200.", "HSE06 single point of carriers that the clean core traps, in the dipole's cell, with a search for lower electronic states, in our DFT code (576 atoms): 240 s on one H200.", "r²SCAN relaxation of carriers that the clean core traps, in the dipole's cell, with a search for lower electronic states, in our DFT code, 7 runs (576 atoms): 55 to 415 s each on one H100.", "HSE06 single point of carriers that the clean core traps, in the dipole's cell, with a search for lower electronic states, in our DFT code, 2 runs (576 atoms): 127 to 142 s each on one H100.", "dielectric-dependent r²SCAN hybrid single point of the defect in the dipole's cell, with a search for lower electronic states, in our DFT code (577 atoms): 153 s on one H100.", "dielectric-dependent r²SCAN hybrid single point of the host alone in the dipole's cell, with a search for lower electronic states, in our DFT code (576 atoms): 153 s on one H100.", "r²SCAN relaxation of the host alone in the perfect supercell, with a search for lower electronic states, in our DFT code (576 atoms): 46 s on one H100.", "r²SCAN relaxation of the defect in the perfect supercell, with a search for lower electronic states, in our DFT code, 6 runs (577 atoms): 50 to 100 s each on one H100.", "HSE06 single point of the defect in the perfect supercell, with a search for lower electronic states, in our DFT code, 2 runs (577 atoms): 124 to 135 s each on one H100.", "HSE06 single point of the host alone in the perfect supercell, with a search for lower electronic states, in our DFT code (576 atoms): 111 s on one H200.", "dielectric-dependent r²SCAN hybrid single point of the defect in the perfect supercell, with a search for lower electronic states, in our DFT code (577 atoms): 168 s on one H100.", "dielectric-dependent r²SCAN hybrid single point of the host alone in the perfect supercell, with a search for lower electronic states, in our DFT code (576 atoms): 148 s on one H200."]}